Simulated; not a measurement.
{"formula": "Yb2MnS4", "space_group": "Fd-3m", "property": "electric field gradients and quadrupole couplings", "method": {"name": "r²SCAN", "program": "dft", "known_error": "In our tests on 74 crystals, none a known magnet or with a U, 83 quadrupole couplings lay typically 10% from the measured ones, but small ones can be far off, and in four salts with nearly degenerate d orbitals Fe's Mössbauer splittings were mostly 1.6 to 3 times too large."}, "notes": ["Spin–orbit coupling is left out, which can move the gradients at and beside Yb. In our tests it moved some heavy elements' by next to nothing, and Bi's in Bi₂Se₃ by over half.", "The gradients are those of the magnetic state, whose order, uneven filling of the orbitals or slight distortion can give a site a gradient or an asymmetry that the structure's symmetry forbids.", "The remaining notes are on the crystal's structure and ground state.", "r²SCAN binds trivalent Yb too weakly, by about 0.6 eV for each Yb atom beyond its usual error, and divalent YbCl₂ by 0.4, in our tests against measurement. It also puts Yb's filled 4f levels too high, which narrows the gap of a compound of divalent Yb or closes it.", "r²SCAN can give a metal moments that are too large, or that the real one lacks, and can choose the wrong order."], "caution": "Some of these results are doubtful; see the notes after them.", "structure": {"origin_choice": 2, "cell": {"a": 10.935}, "sites": [["Yb", "16c", 0, 0, 0], ["Mn", "8b", 0.375, 0.375, 0.375], ["S", "32e", 0.2469, 0.2469, 0.2469]], "relaxed_in": "r²SCAN", "starting_structure": "a calculated one from the Materials Project"}, "values": {"sites": null}, "ground_state": {"method": "r²SCAN", "program": "dft", "energy_above_hull_meV_per_atom": 54, "magnetic_order": "ferrimagnetic"}, "notes_on_the_results": {"notes": ["The gradients are for atoms at rest. Vzz is the tensor's principal value of largest size, in 10²¹ V/m², and η its asymmetry. C_Q is the size of eQVzz/h, for ³³S, which has spin 3/2 and Q = −69.4 mb (Stone, IAEA, INDC(NDS)-0833, 2021). None is given as a value, since a gradient at S didn't settle.", "The gradient at S didn't settle, since its Vzz of about +3.85 changes by 1.82 on a coarser mesh of k-points.", "Vzz at other sites: Yb −4.54 to −3.23, Mn −0.19 (with η = 0.96, so of unsure sign). Vzz at Yb is unsure, since the f shell may be partly filled, and this calculation can't be relied on for which of its orbitals are filled. Vzz at Mn is unsure, since it changes much with the k-points.", "At another element's site that isn't called unsure, a coarser mesh of k-points may change the gradient by up to a quarter, or by 0.04 × 10²¹ V/m² where it is small.", "The remaining notes are on the crystal's structure and ground state.", "In its magnetic order, a distortion strains the crystal by up to 0.3%, which is averaged out in the structure that is given.", "With an open 4f shell on Yb, the crystal may really have a gap: in our tests r²SCAN left none in NaYbS₂, to which HSE06 gave 2.2 eV."]}, "run_times": {"this_property": ["r²SCAN single point with electric field gradients (14 atoms, 576 k-points, spin-polarised): 13 min on 32 vCPUs (AMD EPYC).", "r²SCAN single point with electric field gradients (14 atoms, 300 k-points, spin-polarised): 5.1 min on 16 vCPUs (AMD EPYC).", "Together these used 8.0 vCPU-hours."]}}